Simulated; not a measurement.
{"fragment": "Si(CH3)2(OC(CF3)(CHC(CF3)(O)))", "formula": "SiC7H7O2F6", "face": "Ru(0001)", "about": "Part of a network of reactions for the thermal atomic layer deposition of Ru on itself. The slab was cut from the crystal at rev-vdW-DF2's lattice (a = 2.711, c = 4.276 Å), and is 6.4 Å thick, with its lowest 50% of atoms held. In rev-vdW-DF2's tests of this slab with Cl, CO and an adatom, a finer k-mesh than the energies' moved an energy of adsorption by up to 0.01 eV (0.5%), a wider cell (where the site was the same) by 0.01 eV (0.6%), and more held layers by 0.07 eV (3.3%), where the percentages are of those energies' mean size.", "method": "Plane-wave PAW DFT. rev-vdW-DF2 made the structures and vibrations, from starts that learned potentials proposed, and r²SCAN+rVV10, optB88-vdW and RPBE are single points on those structures. optB88-vdW is close kin to rev-vdW-DF2, so their agreement shows little, and RPBE has no dispersion, so it binds large fragments too weakly. A star marks what is adsorbed. Each fragment is alone in its cell on a clean face, where a film that grows is crowded and rough. Energies are electronic, with no zero-point energy unless they say so. The slab is Ru100, with its lowest 50 atoms held, in a cell of 1.59 nm² by 25 Å, with a dipole correction. Its k-mesh is 2×2 shifted for structures and 3×3 shifted for energies, which are extrapolated from a Gaussian smearing of 0.2 eV. Each energy had a search for lower electronic states. rev-vdW-DF2's also tested for a magnet, and the other methods have spin only where it found one. Free molecules and solids were relaxed in rev-vdW-DF2 too, in cells and meshes of their own, and each method has one cutoff for them and the slab. Atoms count as bonded within 1.22 times the sum of their covalent radii plus 0.1 Å, and hollows of different stacking aren't told apart. Wavenumbers are with the slab held still, so by the reduced mass the stretch of a bond to one of its atoms is too low, by up to about half where that atom is much the lighter.", "search": "The learned potential PET-MAD relaxed 112 starts, which were made by docking it at random sites. It then tried 96 changes to the lowest. Another learned potential relaxed 144 more starts. DFT relaxed 4 of the proposed structures.", "known_errors": ["Against 9 binding energies of H, O and small molecules on Ru, Rh and Ir, derived from measurements, the mean absolute error was 0.33 eV (29% of the mean size) in rev-vdW-DF2, 0.49 (43%) in r²SCAN+rVV10, 0.33 (29%) in optB88-vdW and 0.29 (25%) in RPBE. In rev-vdW-DF2, all of them were too strong. RPBE's error is mostly that of NH₃ and two alkanes, which it binds too weakly or not at all. In rev-vdW-DF2, 7 differences between them of over 0.2 eV (0.61 on average) were 25% off, and 100% had the right sign. So rev-vdW-DF2 missed our pass mark (0.2 eV and 25%, with differences under 50% off and 85% right in sign). Trends between faces are barely tested. No measured case had a halogen, a precursor or a large ligand, or was on Mo or a compound.", "A random 75 early fragments were searched again, about three times as hard and from another seed. In rev-vdW-DF2 that found a state over 0.1 eV lower (3% of a mean formation energy) in 6 of them, by at most 0.8 eV. The larger ones among them had had about 50 to 65 starts on PET-MAD, where later ones have 112."], "first_starts_that_became_something_else_on_PET-MAD": {"cyclo[C(CF3)CHC(CF3)OSi(CH3)2O]*": 3, "cyclo[C(CF3)(CHC(CF3)(O))OSi(CH3)2]*": 2, "SiF(CH3)2(OC(CF3)(CHC(CF2)(O)))*": 2}, "formation_energy_eV": {"reaction": "7 CH4(g) + SiH4(g) + 2 H2O(g) + 6 HF(g) → Si(CH3)2(OC(CF3)(CHC(CF3)(O)))* + 17.5 H2(g)", "rev-vdW-DF2": 6.51, "r²SCAN+rVV10": 6.65, "optB88-vdW": 6.28, "RPBE": 11.43, "range": "5.15 eV, 67% of their mean size (0.37 eV without RPBE)", "signs": "agree"}, "in_rev-vdW-DF2": {"bonded": "Si to 3 Ru; H to 1 Ru; O to 1 Ru; C to 1 Ru (×3); O to 2 Ru", "bonds_to_the_slab_Å": {"Si5–Ru(s)": [2.4, 2.76, 2.93], "H7–Ru(s)": [2.01], "O10–Ru(s)": [2.19], "C11–Ru(s)": [2.2], "C12–Ru(s)": [2.2], "C14–Ru(s)": [2.11], "O15–Ru(s)": [2.15, 2.23]}, "own_bonds_Å": {"C1–Si5": 1.88, "Si5–C6": 1.91, "Si5–O10": 1.82, "O10–C11": 1.41, "C11–C12": 1.44, "C12–C14": 1.5, "C14–O15": 1.42, "C14–C16": 1.53, "C16–F17": 1.36, "C16–F18": 1.36, "C16–F19": 1.36, "C11–C20": 1.52, "C20–F21": 1.35, "C20–F22": 1.37, "C20–F23": 1.36}, "bader_charge_e": -0.92, "bader_charges_e": {"C1": -0.71, "Si5": 2.13, "C6": -0.73, "O10": -1.23, "C11": 0.4, "C12": -0.11, "C14": 0.37, "O15": -0.94, "C16": 1.71, "F17": -0.62, "F18": -0.64, "F19": -0.64, "C20": 1.73, "F21": -0.64, "F22": -0.65, "F23": -0.62}, "work_function_eV": {"clean": 5.29, "with_it": 5.1}, "d_band_centre_of_the_bonded_atoms_when_clean_eV": -1.46, "largest_move_of_a_slab_atom_Å": 0.22, "wavenumbers_cm-1": "45 53 58 64 75 83 102 126 129 149 170 189 192 206 216 224 233 254 266 286 308 339 366 368 415 436 444 468 499 508 536 566 604 621 646 660 684 687 701 728 753 763 795 827 873 936 961 1028 1044 1061 1089 1100 1187 1198 1220 1225 1283 1291 1376 1390 1410 1418 2523 2938 2955 3010 3012 3028 3067", "poses_and_their_eV_above_it_on_the_structures_mesh": [["Si to 3 Ru; H to 1 Ru; O to 1 Ru; C to 1 Ru (×3); O to 2 Ru", 0.0], ["H to 1 Ru; Si to 2 Ru; C to 1 Ru (×2); C to 2 Ru; O to 2 Ru", 0.05], ["Si to 2 Ru; C to 1 Ru (×2); C to 2 Ru; O to 2 Ru", 0.05], ["Si to 2 Ru; O to 1 Ru (×2); C to 1 Ru (×3)", 0.11]], "structure_Å": "C1 0.00 0.00 3.66; H2 0.15 -1.09 3.77; H3 0.37 0.50 4.56; H4 -1.07 0.19 3.55; Si5 1.00 0.50 2.15; C6 2.78 0.00 2.65; H7 3.64 -0.21 1.94; H8 3.19 0.82 3.27; H9 2.70 -0.92 3.25; O10 1.27 2.30 2.14; C11 0.51 3.49 2.19; C12 1.17 4.76 2.16; H13 0.64 5.57 2.68; C14 2.63 5.04 1.95; O15 2.80 6.44 1.74; C16 3.57 4.61 3.08; F17 3.19 5.16 4.26; F18 4.85 5.00 2.85; F19 3.59 3.26 3.25; C20 -0.67 3.39 3.15; F21 -1.37 4.53 3.24; F22 -1.54 2.40 2.78; F23 -0.24 3.08 4.40; Ru(s) 0.17 -0.26 0.03; Ru(s) 1.55 2.11 -0.02; Ru(s) 2.91 -0.26 0.06; Ru(s) 0.19 4.41 0.22; Ru(s) 2.94 4.43 -0.05; Ru(s) 1.59 6.84 0.01; Ru(s) 4.21 6.80 0.05"}, "run_times": ["a search for a fragment's poses with the learned potential PET-MAD (123 atoms): 1,026 s on 16 vCPUs (AMD EPYC).", "relaxations with a learned potential, and not DFT (123 atoms): 41 s on one shared H100.", "rev-vdW-DF2 relaxation of a slab, 5 runs (100 to 123 atoms): 82 to 878 s each on 16 vCPUs (AMD EPYC, Intel Xeon).", "rev-vdW-DF2 single point on a slab, with a search for lower electronic states, 3 runs (100 to 123 atoms): 47 to 1,016 s each on 16 vCPUs (AMD EPYC).", "r²SCAN+rVV10 single point on a slab, with a search for lower electronic states, 2 runs (100 to 123 atoms): 266 to 391 s each on 16 vCPUs (AMD EPYC).", "optB88-vdW single point on a slab, with a search for lower electronic states, 2 runs (100 to 123 atoms): 78 to 188 s each on 16 vCPUs (AMD EPYC).", "RPBE single point on a slab, with a search for lower electronic states, 2 runs (100 to 123 atoms): 54 to 137 s each on 16 vCPUs (AMD EPYC).", "a run of the DFT code that needed more memory (123 atoms): 877 s on 16 vCPUs (AMD EPYC).", "rev-vdW-DF2 single point on a slab, with a search for lower electronic states (123 atoms): 542 s on 32 vCPUs (Intel Xeon).", "rev-vdW-DF2 force constants of an adsorbate by finite differences in the DFT code, 4 runs (123 atoms): 1,190 to 4,337 s each on 16 vCPUs (AMD EPYC, Intel Xeon)."]}